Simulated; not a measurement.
{"series": "Ni in elemental metals, on the host's site", "what_changes": "the host", "about": "These values are gathered from the members' own records, and the series may have further members that aren't given here. A pair of members is compared in the methods that have both. The methods disagree on it if two put it in opposite orders, each by more than any stated margin, and it's otherwise too close to tell if one is within that margin. Signs are counted likewise. A percentage is null where the mean size is within the margin. Agreement between methods doesn't show that they're right.", "quantities": [{"quantity": "the solution energy from the guest's element, with the replaced atom going to its own pure element, in eV", "methods_and_checks": [{"for": ["Al", "Ti", "Cu", "Zr", "Mo", "Ru", "Rh", "Ag", "Hf", "Ta", "β-Ta", "W", "β-W", "Re", "Os", "Au"], "about": "Calculated in the DFT code at 0 K, at r²SCAN's structures, which began from a learned potential's search. The other methods are single points. These solution energies haven't been checked against measurements."}, {"for": ["V", "Co", "fcc Co", "Pd", "Pt"], "about": "The other methods are single points. These solution energies haven't been checked against measurements."}], "members": [{"member": "Al", "r²SCAN": -0.79, "PBEsol": -0.81, "RPBE": -0.88, "optB86b-vdW": -0.85}, {"member": "Ti", "r²SCAN": 0.04, "PBEsol": -0.11, "RPBE": -0.08, "optB86b-vdW": -0.14}, {"member": "V"}, {"member": "Co"}, {"member": "fcc Co"}, {"member": "Cu", "r²SCAN": 0.06, "PBEsol": -0.03, "RPBE": 0.0, "optB86b-vdW": -0.02}, {"member": "Zr", "r²SCAN": 0.75, "PBEsol": 0.49, "RPBE": 0.47, "optB86b-vdW": 0.44}, {"member": "Mo", "r²SCAN": 0.99, "PBEsol": 0.82, "RPBE": 0.8, "optB86b-vdW": 0.78}, {"member": "Ru", "r²SCAN": 0.49, "PBEsol": 0.43, "RPBE": 0.38, "optB86b-vdW": 0.4}, {"member": "Rh", "r²SCAN": 0.25, "PBEsol": 0.27, "RPBE": 0.22, "optB86b-vdW": 0.26}, {"member": "Pd"}, {"member": "Ag", "r²SCAN": 0.9, "PBEsol": 0.74, "RPBE": 0.72, "optB86b-vdW": 0.71}, {"member": "Hf", "r²SCAN": 0.7, "PBEsol": 0.5, "RPBE": 0.45, "optB86b-vdW": 0.44}, {"member": "Ta", "r²SCAN": 0.09, "PBEsol": 0.08, "RPBE": -0.01, "optB86b-vdW": 0.06}, {"member": "β-Ta", "r²SCAN": -0.3, "PBEsol": -0.44, "RPBE": -0.36, "optB86b-vdW": -0.44}, {"member": "W", "r²SCAN": 1.26, "PBEsol": 1.1, "RPBE": 1.05, "optB86b-vdW": 1.05}, {"member": "β-W", "r²SCAN": 0.66, "PBEsol": 0.47, "RPBE": 0.54, "optB86b-vdW": 0.49}, {"member": "Re", "r²SCAN": 0.02, "PBEsol": 0.03, "RPBE": 0.01, "optB86b-vdW": 0.04}, {"member": "Os", "r²SCAN": 0.74, "PBEsol": 0.67, "RPBE": 0.62, "optB86b-vdW": 0.64}, {"member": "Pt"}, {"member": "Au", "r²SCAN": 0.46, "PBEsol": 0.4, "RPBE": 0.36, "optB86b-vdW": 0.39}]}, {"quantity": "the migration barrier of the guest and a vacancy as a pair, along the easiest direction, in eV", "methods_and_checks": [{"for": ["Al", "Ti", "Cu", "Zr", "Mo", "Ru", "Rh", "Ag", "Hf", "Ta", "W", "β-W", "Re", "Os", "Au"], "about": "Calculated in the DFT code at 0 K, at r²SCAN's structures, which began from a learned potential's search. The other methods are single points. In metals, solutes' activation energies by vacancies were on average 6% off the measured ones, and their differences 74%. That misses our mark for the differences."}, {"for": ["V", "Co", "fcc Co", "Pd", "Pt"], "about": "The other methods are single points. In metals, solutes' activation energies by vacancies were on average 6% off the measured ones, and their differences 74%. That misses our mark for the differences."}], "members": [{"member": "Al", "r²SCAN": 1.0, "PBEsol": 0.88, "RPBE": 0.81, "optB86b-vdW": 0.8}, {"member": "Ti", "note": "Its own record lists a doubt.", "r²SCAN": 0.92, "PBEsol": 0.8, "RPBE": 0.7, "optB86b-vdW": 0.76}, {"member": "V"}, {"member": "Co"}, {"member": "fcc Co"}, {"member": "Cu", "r²SCAN": 1.16, "PBEsol": 1.18, "RPBE": 0.99, "optB86b-vdW": 1.06}, {"member": "Zr", "r²SCAN": 0.79, "PBEsol": 0.79, "RPBE": 0.68, "optB86b-vdW": 0.73}, {"member": "Mo", "r²SCAN": 1.23, "PBEsol": 1.07, "RPBE": 1.08, "optB86b-vdW": 1.04}, {"member": "Ru", "r²SCAN": 2.05, "PBEsol": 2.11, "RPBE": 1.91, "optB86b-vdW": 2.02}, {"member": "Rh", "r²SCAN": 1.63, "PBEsol": 1.81, "RPBE": 1.51, "optB86b-vdW": 1.63}, {"member": "Pd"}, {"member": "Ag", "r²SCAN": 0.82, "PBEsol": 1.03, "RPBE": 0.92, "optB86b-vdW": 0.98}, {"member": "Hf", "r²SCAN": 0.74, "PBEsol": 0.71, "RPBE": 0.64, "optB86b-vdW": 0.66}, {"member": "Ta", "r²SCAN": 1.46, "PBEsol": 1.38, "RPBE": 1.28, "optB86b-vdW": 1.32}, {"member": "W", "r²SCAN": 1.76, "PBEsol": 1.61, "RPBE": 1.57, "optB86b-vdW": 1.59}, {"member": "β-W", "r²SCAN": 3.07, "PBEsol": 2.87, "RPBE": 2.83, "optB86b-vdW": 2.79}, {"member": "Re", "r²SCAN": 1.94, "PBEsol": 1.95, "RPBE": 1.79, "optB86b-vdW": 1.85}, {"member": "Os", "r²SCAN": 2.82, "PBEsol": 2.86, "RPBE": 2.65, "optB86b-vdW": 2.71}, {"member": "Pt"}, {"member": "Au", "r²SCAN": 0.68, "PBEsol": 0.93, "RPBE": 0.76, "optB86b-vdW": 0.84}]}, {"quantity": "the activation energy with equilibrium vacancies, in eV", "methods_and_checks": [{"for": ["Al", "Ti", "Cu", "Zr", "Mo", "Ru", "Rh", "Ag", "Hf", "Ta", "W", "β-W", "Re", "Os", "Au"], "about": "Calculated in the DFT code at 0 K, at r²SCAN's structures, which began from a learned potential's search. The other methods are single points. In metals, solutes' activation energies by vacancies were on average 6% off the measured ones, and their differences 74%. That misses our mark for the differences."}, {"for": ["V", "Co", "fcc Co", "Pd", "Pt"], "about": "The other methods are single points. In metals, solutes' activation energies by vacancies were on average 6% off the measured ones, and their differences 74%. That misses our mark for the differences."}], "members": [{"member": "Al", "r²SCAN": 1.75, "PBEsol": 1.62, "RPBE": 1.41, "optB86b-vdW": 1.38}, {"member": "Ti", "note": "Its own record lists a doubt.", "r²SCAN": 3.08, "PBEsol": 2.95, "RPBE": 2.71, "optB86b-vdW": 2.86}, {"member": "V"}, {"member": "Co"}, {"member": "fcc Co"}, {"member": "Cu", "r²SCAN": 2.31, "PBEsol": 2.43, "RPBE": 1.95, "optB86b-vdW": 2.2}, {"member": "Zr", "r²SCAN": 2.88, "PBEsol": 2.81, "RPBE": 2.57, "optB86b-vdW": 2.75}, {"member": "Mo", "r²SCAN": 4.04, "PBEsol": 3.81, "RPBE": 3.6, "optB86b-vdW": 3.7}, {"member": "Ru", "r²SCAN": 4.72, "PBEsol": 5.0, "RPBE": 4.42, "optB86b-vdW": 4.81}, {"member": "Rh", "r²SCAN": 3.46, "PBEsol": 3.92, "RPBE": 3.21, "optB86b-vdW": 3.63}, {"member": "Pd"}, {"member": "Ag", "r²SCAN": 1.64, "PBEsol": 2.0, "RPBE": 1.55, "optB86b-vdW": 1.91}, {"member": "Hf", "r²SCAN": 3.14, "PBEsol": 2.97, "RPBE": 2.78, "optB86b-vdW": 2.9}, {"member": "Ta", "r²SCAN": 4.21, "PBEsol": 4.26, "RPBE": 3.85, "optB86b-vdW": 4.12}, {"member": "W", "r²SCAN": 5.1, "PBEsol": 4.78, "RPBE": 4.57, "optB86b-vdW": 4.65}, {"member": "β-W", "r²SCAN": 6.68, "PBEsol": 6.51, "RPBE": 6.15, "optB86b-vdW": 6.28}, {"member": "Re", "r²SCAN": 5.09, "PBEsol": 5.34, "RPBE": 4.84, "optB86b-vdW": 5.1}, {"member": "Os", "r²SCAN": 5.87, "PBEsol": 6.12, "RPBE": 5.52, "optB86b-vdW": 5.8}, {"member": "Pt"}, {"member": "Au", "r²SCAN": 1.09, "PBEsol": 1.56, "RPBE": 1.02, "optB86b-vdW": 1.41}]}, {"quantity": "the binding energy of the lowest pair of the guest and a vacancy, positive where they attract, in eV", "methods_and_checks": [{"for": ["Al", "Ti", "Cu", "Zr", "Mo", "Ru", "Rh", "Ag", "Hf", "Ta", "W", "β-W", "Re", "Os", "Au"], "about": "Calculated in the DFT code at 0 K, at r²SCAN's structures, which began from a learned potential's search. The other methods are single points. In metals, solutes' activation energies by vacancies were on average 6% off the measured ones, and their differences 74%. That misses our mark for the differences."}, {"for": ["V", "Co", "fcc Co", "Pd", "Pt"], "about": "The other methods are single points. In metals, solutes' activation energies by vacancies were on average 6% off the measured ones, and their differences 74%. That misses our mark for the differences."}], "members": [{"member": "Al", "r²SCAN": -0.02, "PBEsol": -0.05, "RPBE": -0.05, "optB86b-vdW": -0.06}, {"member": "Ti", "note": "Its own record lists a doubt.", "r²SCAN": 0.18, "PBEsol": 0.07, "RPBE": 0.07, "optB86b-vdW": 0.08}, {"member": "V"}, {"member": "Co"}, {"member": "fcc Co"}, {"member": "Cu", "r²SCAN": 0.0, "PBEsol": 0.0, "RPBE": 0.0, "optB86b-vdW": 0.0}, {"member": "Zr", "r²SCAN": 0.21, "PBEsol": 0.16, "RPBE": 0.17, "optB86b-vdW": 0.15}, {"member": "Mo", "r²SCAN": 0.3, "PBEsol": 0.24, "RPBE": 0.27, "optB86b-vdW": 0.24}, {"member": "Ru", "r²SCAN": 0.15, "PBEsol": 0.15, "RPBE": 0.13, "optB86b-vdW": 0.14}, {"member": "Rh", "r²SCAN": 0.01, "PBEsol": 0.05, "RPBE": 0.05, "optB86b-vdW": 0.05}, {"member": "Pd"}, {"member": "Ag", "r²SCAN": 0.02, "PBEsol": 0.03, "RPBE": 0.01, "optB86b-vdW": 0.02}, {"member": "Hf", "r²SCAN": 0.12, "PBEsol": 0.09, "RPBE": 0.11, "optB86b-vdW": 0.09}, {"member": "Ta", "r²SCAN": 0.42, "PBEsol": 0.4, "RPBE": 0.38, "optB86b-vdW": 0.39}, {"member": "W", "r²SCAN": 0.27, "PBEsol": 0.24, "RPBE": 0.25, "optB86b-vdW": 0.22}, {"member": "β-W", "r²SCAN": 0.16, "PBEsol": 0.11, "RPBE": 0.15, "optB86b-vdW": 0.11}, {"member": "Re", "r²SCAN": 0.1, "PBEsol": 0.1, "RPBE": 0.08, "optB86b-vdW": 0.09}, {"member": "Os", "r²SCAN": 0.23, "PBEsol": 0.22, "RPBE": 0.21, "optB86b-vdW": 0.21}, {"member": "Pt"}, {"member": "Au", "r²SCAN": 0.02, "PBEsol": 0.03, "RPBE": 0.03, "optB86b-vdW": 0.03}]}]}